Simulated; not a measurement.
{"formula": "KSrBP2O8", "space_group": "Cc", "property": "electric field gradients and quadrupole couplings", "method": {"name": "r²SCAN", "program": "dft", "known_error": "In our tests on 74 crystals, 83 quadrupole couplings of various elements lay typically 10% from the measured ones, and within 25% four times in five, though small ones can be far off."}, "notes": ["The gradients are for atoms at rest. Vzz is the tensor's principal value of largest size. A coupling is the size of eQVzz/h, for the isotope's tabulated quadrupole moment Q (Stone, IAEA, INDC(NDS)-0833, 2021). A site's number counts its element's sites in the structure's order.", "The remaining notes are on the crystal's structure and ground state.", "The gap in r²SCAN is typically 20 to 30% too narrow, by our tests."], "caution": "Some of these results are doubtful; see the notes after them.", "structure": {"cell": {"a": 9.974, "b": 10.058, "c": 8.453, "beta": 123.05}, "sites": [["K", "4a", 0, 0.0822, 0], ["Sr", "4a", 0.0953, 0.3044, 0.4827], ["B", "4a", 0.4158, 0.1486, 0.223], ["P", "4a", 0.2445, 0.3465, 0.9714], ["P", "4a", 0.3459, 0.0706, 0.4883], ["O", "4a", 0.073, 0.2869, 0.8284], ["O", "4a", 0.1682, 0.0803, 0.4043], ["O", "4a", 0.2384, 0.4892, 0.0195], ["O", "4a", 0.3001, 0.2575, 0.1504], ["O", "4a", 0.344, 0.3228, 0.8887], ["O", "4a", 0.3814, 0.0583, 0.3291], ["O", "4a", 0.4386, 0.182, 0.6247], ["O", "4a", 0.4136, 0.071, 0.0755]], "relaxed_in": "r²SCAN", "starting_structure": "a calculated one from the Materials Project"}, "values": {"sites": {"K": {"Vzz_1e21_V_per_m2": 1.54, "asymmetry": 0.7, "isotope": "39K", "quadrupole_coupling_size_MHz": 2.25, "highest_NQR_line_MHz": 1.21}, "Sr": {"Vzz_1e21_V_per_m2": -7.52, "asymmetry": 0.4, "isotope": "87Sr", "quadrupole_coupling_size_MHz": 55.4, "highest_NQR_line_MHz": 9.11}, "B": {"Vzz_1e21_V_per_m2": 0.094, "asymmetry": 0.88, "Vzz_axis": "towards a neighbouring O", "isotope": "11B", "quadrupole_coupling_size_MHz": 0.093, "highest_NQR_line_MHz": 0.052}, "P1": {"Vzz_1e21_V_per_m2": -4.34, "asymmetry": 0.67}, "P2": {"Vzz_1e21_V_per_m2": -4.48, "asymmetry": 0.7}, "O1": {"Vzz_1e21_V_per_m2": 11.2, "asymmetry": 0.45, "isotope": "17O", "quadrupole_coupling_size_MHz": 6.95, "highest_NQR_line_MHz": 2.01}, "O2": {"Vzz_1e21_V_per_m2": 7.73, "asymmetry": 0.18, "isotope": "17O", "quadrupole_coupling_size_MHz": 4.78, "highest_NQR_line_MHz": 1.43}, "O3": {"Vzz_1e21_V_per_m2": 7.97, "asymmetry": 0.12, "isotope": "17O", "quadrupole_coupling_size_MHz": 4.93, "highest_NQR_line_MHz": 1.48}, "O4": {"Vzz_1e21_V_per_m2": 11.5, "asymmetry": 0.52, "isotope": "17O", "quadrupole_coupling_size_MHz": 7.14, "highest_NQR_line_MHz": 2.05}, "O5": {"Vzz_1e21_V_per_m2": 7.86, "asymmetry": 0.34, "isotope": "17O", "quadrupole_coupling_size_MHz": 4.86, "highest_NQR_line_MHz": 1.43}, "O6": {"Vzz_1e21_V_per_m2": 12.0, "asymmetry": 0.38, "isotope": "17O", "quadrupole_coupling_size_MHz": 7.43, "highest_NQR_line_MHz": 2.17}, "O7": {"Vzz_1e21_V_per_m2": 7.8, "asymmetry": 0.26, "isotope": "17O", "quadrupole_coupling_size_MHz": 4.83, "highest_NQR_line_MHz": 1.43}, "O8": {"Vzz_1e21_V_per_m2": 11.7, "asymmetry": 0.43, "isotope": "17O", "quadrupole_coupling_size_MHz": 7.27, "highest_NQR_line_MHz": 2.11}}}, "ground_state": {"method": "r²SCAN", "program": "dft", "energy_above_hull_meV_per_atom": 0, "magnetic_order": "none"}, "notes_on_the_results": {"notes": ["By Löwdin's projections, B's p orbital along the axis of Vzz holds 0.58 electrons, and the two across it 0.59 each on average. These counts move charge from anions to cations, so they compare only between sites with like neighbours, and to about 0.03 electron. In our tests an imbalance of under 0.2 electron followed the gradient poorly.", "Where the asymmetry is near 1, Vzz's sign and axis say little."]}, "run_times": {"this_property": ["r²SCAN single point with electric field gradients (26 atoms, 120 k-points): 19 s on 16 vCPUs (Intel Xeon).", "r²SCAN single point (26 atoms, 120 k-points): 36 s on 16 vCPUs (Intel Xeon).", "Together these used 15 vCPU-minutes."]}}